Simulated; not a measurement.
{"formula": "BaLaAgO3", "space_group": "P2_1/m", "property": "lattice thermal conductivity", "of": {"temperature_K": 600}, "method": {"name": "the phonons' Boltzmann equation with three-phonon, four-phonon and isotope scattering, and wave-like tunnelling between branches, on forces from r²SCAN", "program": "The DFT code, phono3py 4.13 and FourPhonon 1.3, with our own scripts for the force constants", "known_error": "In our tests near 300 K, some in PBEsol, crystals that were too anharmonic for this method or had imaginary modes came out at 0.3 to 4 times the measured value."}, "notes": ["The crystal is taken as perfectly ordered, and any mixing of its elements on one kind of site, as in a solid solution, would usually lower the conductivity, and greatly if their masses differ widely.", "Wavevectors q are in the reciprocal axes of the conventional cell.", "The remaining notes are on the crystal's structure and ground state.", "r²SCAN puts Cu's and Ag's filled d levels too high, so such a compound's gap is typically 0.8 to 1.5 eV too narrow, and can close."], "caution": "Some of these results are doubtful; see the notes after them.", "structure": {"cell": {"a": 7, "b": 3.85, "c": 9.408, "beta": 104.71}, "sites": [["Ag", "2e", 0.2066, 0.25, 0.0036], ["Ba", "2e", 0.4658, 0.25, 0.6853], ["La", "2e", 0.0314, 0.25, 0.3339], ["O", "2e", 0.151, 0.25, 0.7802], ["O", "2e", 0.299, 0.25, 0.2274], ["O", "2e", 0.799, 0.25, 0.5005]], "relaxed_in": "r²SCAN", "starting_structure": "a calculated one from the Alexandria database"}, "values": {"conductivity_W_per_m_K": null}, "ground_state": {"method": "r²SCAN", "program": "dft", "energy_above_hull_meV_per_atom": 47, "magnetic_order": "none"}, "notes_on_the_results": {"notes": ["The conductivity isn't settled, since at 600 K the calculated widths of its phonons are on average 8.3% of their frequencies, and we trust this perturbation theory only up to 8%. The fitted force constants give no imaginary phonon.", "The solution itself came to 1.21 W/(m K), as a mean over directions. That and the figures below may be far off, and count as no values. In our tests, crystals that were too anharmonic mostly came out at 0.4 to 0.9 times their measured conductivities, but CuI at 4 times. The force constants were fitted to the forces in 118 randomly displaced supercells, with Born charges found by perturbation theory with r²SCAN.", "By direction, the solution came to 1.08 W/(m K) along a, 1.30 along b and 1.26 along c.", "The heat capacity is 1.96 MJ/(m³ K). In displacements as large as classical thermal motion's, the cubic forces are 29% of the harmonic ones. The strongest bonds set that figure, which says little of a loosely held atom. Over all the modes, most of which carry little heat, the phonons' widths are on average 8.3% of their frequencies. Four-phonon collisions make 20% of the scattering of those that carry the heat.", "Half of the heat is carried by phonons below 44 cm⁻¹, and nine tenths below 158, in a spectrum that reaches 599. Half is carried by free paths of over 4.9 nm, in modes that hold 2.0% of the heat capacity. Half is carried by phonons that are faster than 1.8 km/s, and half by those that live longer than 3.3 ps. These medians follow whichever modes still carry the heat, so more scattering can raise them.", "By frequency, in steps of 50 cm⁻¹ from zero, the shares of the heat are 54, 24, 11, 3, 1, 1 and 2%, with 4% above 350. By branch, counted from the lowest at each wavevector, the first 6 carry 19, 22, 12, 3, 2 and 3%, and the other 30 together 40%.", "These are the 8 modes with the largest shares of the heat on this mesh of 675 wavevectors, each with its number of equivalent wavevectors, its frequency, speed and lifetime, and their joint share: branch 3 at q = (0, 0, 1/5), ×2, 33 cm⁻¹, 4.2 km/s, 9.9 ps, 2.1%; branch 3 at q = (1/9, 0, 0), ×2, 21 cm⁻¹, 3.8 km/s, 15 ps, 1.9%; branch 1 at q = (1/9, 1/15, 0), ×4, 12 cm⁻¹, 1.7 km/s, 30 ps, 1.5%; branch 3 at q = (0, 1/15, 0), ×2, 25 cm⁻¹, 4.0 km/s, 9.2 ps, 1.4%; branch 3 at q = (1/9, 0, −1/5), ×2, 31 cm⁻¹, 3.7 km/s, 8.8 ps, 1.4%; branch 1 at q = (1/9, 0, 0), ×2, 8 cm⁻¹, 1.6 km/s, 56 ps, 1.3%; branch 2 at q = (0, 0, 1/5), ×2, 10 cm⁻¹, 1.4 km/s, 55 ps, 1.3%; branch 1 at q = (0, 1/15, 0), ×2, 8 cm⁻¹, 1.6 km/s, 49 ps, 1.2%. The modes nearest Γ also stand for the longer waves that the mesh misses, so their shares, and those of the lowest frequencies, depend on the mesh. The four-phonon rates are sampled at random, so the lifetime and share of a mode that is scattered mostly that way can be far off.", "It would be 21% higher without four-phonon scattering, the same with one isotope of each element, and the same by relaxation times, which treat every collision as resisting the flow. Tunnelling between modes gives 28% of it, or 0.34 W/(m K), which is left out of the shares of the heat above. Our own correction for the longest sound waves, which phono3py's mesh samples poorly, gives 7% of the conductivity. In grains of 100 nm, whose walls scatter every phonon, it is 1.10 W/(m K), or 91% as much. That includes 0.34 W/(m K) of tunnelling, which was calculated again with the walls' scattering added to the modes' widths. Of the heat in those grains, tunnelling aside, half is carried below 54 cm⁻¹ and nine tenths below 174, and the lowest three branches carry 46%. With tunnelling, the conductivity within such a grain is 0.97 W/(m K) along a, 1.20 along b and 1.14 along c. Tunnelling isn't calculated again for the mean values without four-phonon scattering and with one isotope of each element, but is held at 0.34 W/(m K).", "By the fitted force constants, the lowest optical mode at Γ is 42 cm⁻¹, with 40% of its kinetic energy on Ba, 33% on Ag and 22% on La; and the lowest mode of the waves that double the cell, at q = (0, 0, 1/2), is 15 cm⁻¹, moving the atoms mostly along a, with 44% of its kinetic energy on Ba, 42% on La and 13% on O. Under 40 cm⁻¹ the fit can be off by tens of cm⁻¹, and can hide a weak instability. A mode can be low because its atoms are heavy, so these shares needn't show which atom is held most loosely.", "At 600 K its phonons are strongly damped. Heat then also shifts their frequencies, which is left out, and can change the value by a third or more.", "A separate calculation of its harmonic spectrum, by frozen waves, found no imaginary mode at its own wavevectors."]}, "run_times": {"this_property": ["Drawing of randomly displaced supercells: 2 s on 4 vCPUs (AMD EPYC).", "r²SCAN single point, 74 runs: from 9 s (48 atoms, 8 k-points) to 34 s (60 atoms, 4 k-points) on 16 vCPUs, summing to 16 min.", "r²SCAN single point, 48 runs: from 22 s to 31 s (both of those: 36 atoms, 2×2×2 k-mesh) on 4 vCPUs (AMD EPYC), summing to 21 min.", "r²SCAN DFPT permittivity and Born charges with their ground state (12 atoms, 36 k-points, further k-points of its own for the field's response): 15 s on 16 vCPUs (AMD EPYC).", "phono3py and FourPhonon, phonon Boltzmann transport with three-phonon scattering and randomly sampled four-phonon processes, after a fit of force constants to given forces (12 atoms, 675 three-phonon q-points): 3.9 min on 16 vCPUs (Intel Xeon).", "Together these used 6.8 vCPU-hours."]}}